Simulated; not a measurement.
{"formula": "LiNiZnGa", "space_group": "F-43m", "property": "plasma frequency and Fermi velocity", "method": {"name": "r²SCAN", "program": "The DFT code and BoltzTraP2 26.3.1", "known_error": "In our tests on 28 metals, its plasma frequencies missed the measured ones by 13% in the median and were mostly too high, most of all in the magnets Fe and FeSn, at 1.7 and 2.6 times the measured."}, "notes": ["BoltzTraP2 interpolated the bands from 145 irreducible k-points. The sums over the Fermi surface are at 300 K, without spin–orbit coupling. The plasma frequency is Drude's, unscreened. All electrons are taken to have one mean free path λ, which isn't calculated. Correlations that make electrons heavier are left out."], "structure": {"cell": {"a": 5.815}, "sites": [["Li", "4a", 0, 0, 0], ["Ni", "4b", 0.5, 0.5, 0.5], ["Zn", "4c", 0.25, 0.25, 0.25], ["Ga", "4d", 0.75, 0.75, 0.75]], "relaxed_in": "r²SCAN", "starting_structure": "a calculated one from the Open Quantum Materials Database"}, "values": {"plasma_frequency_eV": 7.9, "rms_fermi_velocity_1e5_m_per_s": 9.53, "resistivity_times_mean_free_path_1e-16_ohm_m2": 7.59}, "ground_state": {"method": "r²SCAN", "program": "dft", "energy_above_hull_meV_per_atom": 3, "magnetic_order": "none"}, "notes_on_the_results": {"notes": ["On their own k-mesh, these sums have 0.32 states per eV and atom at the Fermi level."]}, "run_times": {"this_property": ["r²SCAN single point with band energies, 3 runs (4 atoms, 1,024 k-points): from 4 s (bands at 56 k-points) to 17 s (bands at 320 k-points) on 4 vCPUs (Intel Xeon), summing to 26 s.", "BoltzTraP2, band interpolation and Boltzmann transport, 2 runs (4 atoms, 3 bands): 8 s (56 irreducible k-points) and 8 s (145 irreducible k-points) on 4 vCPUs (Intel Xeon).", "Together these used 2.8 vCPU-minutes."]}}